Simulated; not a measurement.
{"formula": "C16H12Cl2OS", "space_group": "P2_1", "property": "effective masses", "method": {"name": "r²SCAN+rVV10 without spin–orbit coupling or phonons, as the bare bands' conductivity masses, averaged over each edge's carriers at 300 K", "program": "The DFT code and BoltzTraP2 26.3.1", "known_error": "We have no test on crystals of molecules or on bands as narrow as its electrons', whose masses depend strongly on the functional, and whose real carriers often hop as small polarons."}, "notes": ["A carrier's mass is the harmonic mean over directions.", "The distance to the next band is the least at one k-point, among the states within 0.1 eV of the edge.", "A density-of-states mass gives the effective density of states at 300 K, and can lie under the conductivity mass where a band isn't parabolic.", "Values are capped at 50 mₑ. A heavier mass is only rough, and the interpolation's noise can make it far too light.", "Coordinates of k are in the reciprocal axes of the conventional cell."], "caution": "The crystal's structure or ground state is in some doubt; see the notes after the results.", "structure": {"cell": {"a": 12.859, "b": 3.798, "c": 13.993, "beta": 97.34}, "sites": [["C", "2a", 0.0055, 0, 0.2979], ["C", "2a", 0.0468, 0.0316, 0.3937], ["C", "2a", 0.0648, 0.8349, 0.2337], ["C", "2a", 0.1117, 0.4099, 0.9015], ["C", "2a", 0.1461, 0.8991, 0.4296], ["C", "2a", 0.1655, 0.7065, 0.268], ["C", "2a", 0.1815, 0.9323, 0.5308], ["C", "2a", 0.2051, 0.7363, 0.3637], ["C", "2a", 0.2678, 0.7879, 0.5815], ["C", "2a", 0.2886, 0.8454, 0.6849], ["C", "2a", 0.3845, 0.5797, 0.8306], ["C", "2a", 0.39, 0.7213, 0.7392], ["C", "2a", 0.4203, 0.1439, 0.2321], ["C", "2a", 0.4303, 0.001, 0.1425], ["C", "2a", 0.4723, 0.4648, 0.8895], ["C", "2a", 0.4894, 0.7502, 0.7095], ["H", "2a", 0.0011, 0.1623, 0.4432], ["H", "2a", 0.0716, 0.6065, 0.7259], ["H", "2a", 0.1177, 0.6933, 0.8912], ["H", "2a", 0.1323, 0.0903, 0.5721], ["H", "2a", 0.1426, 0.3422, 0.9754], ["H", "2a", 0.1542, 0.2673, 0.8511], ["H", "2a", 0.2109, 0.578, 0.2178], ["H", "2a", 0.2824, 0.6322, 0.3883], ["H", "2a", 0.3217, 0.6253, 0.5475], ["H", "2a", 0.308, 0.5594, 0.8544], ["H", "2a", 0.3441, 0.1716, 0.2564], ["H", "2a", 0.4655, 0.3503, 0.9592], ["O", "2a", 0.2244, -0.0174, 0.7317], ["S", "2a", 0.0231, 0.7727, 0.1116], ["Cl", "2a", 0.3183, 0.8725, 0.0681], ["Cl", "2a", 0.493, 0.4422, 0.4]], "relaxed_in": "r²SCAN+rVV10", "starting_structure": "a measured one from the Crystallography Open Database"}, "values": {"electron_mass_mₑ": 16, "electron_masses_by_direction_mₑ": {"along b": 6.5, "at 9° from [101]": 40, "at 14° from [10−1]": "over 50"}, "electron_density_of_states_mass_mₑ": 12, "effective_density_of_conduction_states_at_300_K_per_cm3": 1e+21, "conduction_bottom_at": "zone-boundary point k = (0, 0.5, 0.5)", "distance_to_the_next_conduction_band_eV": 0.0, "hole_mass_mₑ": 2.9, "hole_masses_by_direction_mₑ": {"along b": 1.8, "along c": 2.0, "normal to the bc plane": "over 50"}, "hole_density_of_states_mass_mₑ": 3.2, "effective_density_of_valence_states_at_300_K_per_cm3": 1.4e+20, "valence_top_at": "zone-boundary point k = (0.5, 0, −0.5)", "distance_to_the_next_valence_band_eV": 0.11}, "ground_state": {"method": "r²SCAN+rVV10", "program": "dft", "energy_above_hull_meV_per_atom": 204, "magnetic_order": "none"}, "notes_on_the_results": {"notes": ["Electrons, whose edge lies at the zone-boundary point k = (0, 0.5, 0.5): 6.52 mₑ along b, 40.5 at 9° from [101] and 230 at 14° from [10−1], with a harmonic mean of 16.4. Their density-of-states mass, with all bands and valleys, is 11.8 mₑ. Two bands meet at the edge, to within 5 meV.", "Holes, whose edge lies at the zone-boundary point k = (0.5, 0, −0.5): 1.81 mₑ along b, 2.05 along c and 19000 normal to the bc plane, with a harmonic mean of 2.88. Their density-of-states mass, with all bands and valleys, is 3.17 mₑ. At the edge's own wavevector, the next band lies 0.26 eV lower. Among the states within 0.1 eV of the edge, that vertical distance falls to about 0.11 eV.", "The remaining notes are on the crystal's structure and ground state.", "In our tests on crystals of molecules, so narrow a gap in r²SCAN+rVV10 was typically 25 to 40% narrower than HSE06's, which may itself be too narrow."]}, "run_times": {"this_property": ["r²SCAN+rVV10 single point with band energies, 6 runs (64 atoms, 18 k-points): from 7 s (bands at 1 k-point) to 4.1 min (bands at 320 k-points) on 16 vCPUs, summing to 10 min.", "BoltzTraP2, band interpolation and Boltzmann transport (64 atoms, 4 bands, 202 irreducible k-points): 3 s on 4 vCPUs (AMD EPYC).", "Together these used 2.7 vCPU-hours."]}}